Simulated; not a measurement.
{"material": "amorphous Si₆₄B₂₂Zr₁₄ oxide", "family": "silicate glasses and oxynitrides", "design": {"base": "Si", "second": "B", "second_percent": 22, "third": "Zr", "third_percent": 14, "fourth": null, "fourth_percent": 0, "nitrogen": 0}, "nominal_atomic_percent": {"B": 7.61, "O": 65.4, "Si": 22.15, "Zr": 4.84}, "method": "One cell of this glass, which learned potentials quenched from the melt and DFT then relaxed. One cell's values scatter about the glass's. Springs kept the hot anions from pairing. So fast a quench leaves more disorder than a real glass has, and the composition may really crystallise or unmix. VASP then calculated the cells in r²SCAN+rVV10 at one k-point, without spin. A cell counts as relaxed if no force is over 0.15 eV/Å. A learned potential proposes how the ions follow a strain or a field, and directions in which it slides are pinned. That can leave one cell's modulus a fifth too high. The moduli are Voigt's averages, an upper bound. Neighbours are counted within 1.32 times the cation's usual distance to its three nearest anions, and their means are over the cations. The mean bond length averages each kind of bond's median. The formation energy is from the elements' crystals and molecules, whose runs had their own cutoff and k-meshes, with no correction. The electrons' responses are plain r²SCAN's. The spectrum is of independent electrons on a finer mesh, with the empty bands raised by HSE06's shift. Tauc's line is fitted where α is 30,000 to 200,000 per cm, and no gap is given where it ends well below the cells' lowest transitions. The index is at 633 nm, from ε∞ in a finite field, with that spectrum's dispersion.", "check_against_measurements": {"summary": "Against measurements on dense films and bulk glasses of oxides and oxynitrides, this method's mean error, and its root-mean-square error in a change, were: density 1% low and 5% (45 cases); Young's modulus 18% low and 21% (29 cases); index 1% high and 3% (34 cases); dielectric constant κ 3% low and 37% (76 cases); Tauc gap 13% low and 23% (31 cases, and 1 with no value). Over amorphous materials of all sorts, they were 1% high and 2% for 50 bond lengths, and 1% high and 13% for 53 coordination numbers. No formation energy or thermal conductivity was compared.", "properties": {"density": {"bar": "met", "least_change_taken_as_resolved": "12%"}, "Young's modulus": {"bar": "missed, with an error in a change of 21% (23% among films), against a bar of 11% and 64% for predicting no change", "least_change_taken_as_resolved": "26%"}, "refractive index": {"bar": "missed, with an error in a change of 4.1% among films, against a bar of 3.5% and 19% for predicting no change", "least_change_taken_as_resolved": "7%"}, "dielectric constant κ": {"bar": "missed, with an error in a change of 37% (45% among films), against a bar of 15% and 90% for predicting no change", "least_change_taken_as_resolved": "45%"}, "Tauc gap": {"bar": "missed, with an error in a change of 23%, against a bar of 9% and 39% for predicting no change", "least_change_taken_as_resolved": "26%"}, "mean bond length": {"bar": "missed, with an error in a change of 2.7% among films, against a bar of 2% and 22% for predicting no change", "least_change_taken_as_resolved": "4%"}, "mean coordination number": {"bar": "missed, with an error in a change of 13% (15% among films), against a bar of 10% and 69% for predicting no change", "least_change_taken_as_resolved": "17%"}}}, "atoms_in_the_cell": {"B": 8, "O": 68, "Si": 23, "Zr": 5}, "density_g_per_cm3": 2.444, "youngs_modulus_gpa": 46.283, "mean_coordination": 3.917, "mean_bond_length_angstrom": 1.647, "formation_energy_ev_per_atom": -2.941, "bulk_modulus_gpa": 24.819, "shear_modulus_gpa": 19.46, "failures": [], "structure_from_the_learned_potential": {"cubic_cell_side_angstrom": 11.567, "positions_angstrom": {"B": [[2.239, 8.234, 8.851], [0.822, 4.115, 1.202], [6.838, 1.408, 0.401], [1.282, 6.565, 3.846], [5.849, 6.918, 3.165], [6.726, 6.834, 9.687], [3.39, 3.961, 7.682], [3.765, 7.968, 6.215]], "O": [[3.903, 2.699, 7.535], [3.449, 11.124, 4.469], [11.435, 10.608, 10.084], [6.894, 7.107, 2.321], [8.984, 9.847, 9.416], [1.573, 3.29, 0.32], [8.017, 6.707, 10.03], [6.775, 0.088, 4.051], [3.572, 3.873, 2.397], [2.891, 1.204, 0.102], [1.24, 6.058, 5.136], [6.657, 2.572, 3.346], [1.248, 10.243, 5.569], [7.16, 10.168, 6.962], [5.332, 10.379, 8.776], [3.668, 4.983, 4.813], [10.467, 5.717, 10.371], [10.154, 0.815, 8.608], [5.82, 7.516, 4.406], [9.532, 10.475, 0.341], [0.422, 7.54, 3.474], [3.828, 2.018, 5.049], [6.131, 2.794, 5.975], [1.207, 8.083, 0.942], [9.811, 4.879, 5.703], [10.827, 1.438, 3.587], [4.854, 6.12, 2.723], [9.082, 6.321, 3.551], [4.882, 8.556, 6.885], [6.312, 7.942, 8.931], [6.081, 3.405, 9.228], [8.827, 5.993, 0.898], [8.438, 4.109, 10.608], [8.021, 9.361, 4.629], [8.995, 10.946, 2.798], [8.663, 2.629, 5.08], [5.82, 2.319, 0.47], [1.929, 1.44, 3.303], [3.59, 8.397, 9.187], [7.391, 0.7, 8.263], [8.856, 3.377, 7.763], [0.397, 3.474, 2.384], [7.697, 1.325, 10.955], [1.742, 9.0, 7.803], [11.24, 9.792, 2.302], [3.334, 6.78, 6.663], [5.778, 5.936, 10.049], [4.002, 4.853, 8.477], [0.702, 1.53, 10.092], [5.157, 0.512, 6.819], [2.262, 6.155, 2.988], [7.346, 4.772, 4.719], [6.931, 0.581, 1.518], [1.516, 7.34, 9.509], [9.182, 0.121, 5.274], [0.405, 1.125, 1.186], [9.074, 8.413, 1.949], [0.595, 5.361, 0.906], [10.743, 9.924, 7.137], [1.038, 11.543, 7.931], [10.538, 8.274, 10.928], [2.072, 9.507, 3.053], [3.243, 8.583, 5.148], [2.305, 4.373, 6.944], [4.57, 1.11, 2.715], [10.746, 2.303, 6.098], [4.107, 4.164, 10.931], [8.146, 6.88, 6.051]], "Si": [[8.489, 6.94, 2.147], [2.582, 5.55, 5.881], [2.453, 9.865, 4.56], [8.634, 5.769, 4.987], [9.615, 3.454, 6.414], [6.21, 1.068, 2.861], [8.96, 5.62, 10.861], [0.785, 10.13, 7.129], [9.97, 1.501, 4.914], [9.714, 9.878, 1.816], [4.748, 2.003, 6.367], [8.2, 10.862, 4.163], [3.385, 1.039, 3.862], [7.083, 3.198, 4.751], [6.212, 11.288, 7.749], [5.04, 4.552, 9.698], [0.85, 8.682, 2.353], [0.055, 0.373, 9.176], [4.991, 8.808, 8.568], [1.367, 1.686, 11.546], [0.511, 1.872, 2.624], [10.125, 9.753, 10.583], [3.591, 5.248, 3.204]], "Zr": [[7.855, 2.64, 9.454], [6.876, 8.341, 5.834], [3.945, 2.817, 0.742], [9.095, 10.863, 7.802], [0.387, 6.876, 11.084]]}}, "structure_relaxed_by_dft": {"cubic_cell_side_angstrom": 11.566, "positions_angstrom": {"B": [[2.233, 8.222, 8.85], [0.809, 4.123, 1.222], [6.873, 1.417, 0.406], [1.283, 6.567, 3.829], [5.862, 6.876, 3.183], [6.728, 6.84, 9.686], [3.371, 3.961, 7.682], [3.755, 7.971, 6.206]], "O": [[3.886, 2.699, 7.525], [3.478, 11.122, 4.463], [11.415, 10.608, 10.082], [6.908, 7.069, 2.341], [8.977, 9.842, 9.395], [1.545, 3.303, 0.322], [8.021, 6.732, 10.038], [6.768, 0.094, 4.06], [3.555, 3.842, 2.406], [2.89, 1.22, 0.1], [1.228, 6.058, 5.122], [6.645, 2.581, 3.359], [1.268, 10.256, 5.568], [7.152, 10.177, 6.953], [5.334, 10.383, 8.776], [3.653, 4.969, 4.823], [10.467, 5.707, 10.35], [10.157, 0.808, 8.585], [5.821, 7.487, 4.424], [9.5, 10.478, 0.334], [0.434, 7.557, 3.454], [3.851, 2.029, 5.029], [6.134, 2.808, 5.991], [1.229, 8.094, 0.923], [9.831, 4.872, 5.702], [10.824, 1.429, 3.594], [4.874, 6.067, 2.739], [9.111, 6.32, 3.552], [4.867, 8.565, 6.884], [6.301, 7.936, 8.915], [6.058, 3.389, 9.219], [8.845, 5.997, 0.895], [8.407, 4.126, 10.594], [7.996, 9.348, 4.629], [8.995, 10.943, 2.812], [8.66, 2.622, 5.087], [5.852, 2.332, 0.477], [1.927, 1.422, 3.311], [3.582, 8.404, 9.189], [7.388, 0.711, 8.257], [8.855, 3.372, 7.76], [0.405, 3.471, 2.406], [7.728, 1.322, 10.95], [1.731, 8.984, 7.8], [11.235, 9.797, 2.27], [3.32, 6.783, 6.653], [5.793, 5.925, 10.035], [3.986, 4.851, 8.485], [0.7, 1.53, 10.089], [5.152, 0.515, 6.811], [2.272, 6.147, 2.979], [7.367, 4.778, 4.73], [6.959, 0.597, 1.532], [1.517, 7.316, 9.509], [9.17, 0.113, 5.29], [0.402, 1.131, 1.187], [9.058, 8.421, 1.952], [0.567, 5.375, 0.934], [10.75, 9.936, 7.123], [1.056, 11.532, 7.94], [10.527, 8.278, 10.945], [2.06, 9.542, 3.043], [3.248, 8.586, 5.132], [2.277, 4.378, 6.952], [4.572, 1.111, 2.694], [10.751, 2.291, 6.101], [4.106, 4.167, 10.945], [8.161, 6.884, 6.059]], "Si": [[8.503, 6.937, 2.153], [2.561, 5.548, 5.883], [2.466, 9.873, 4.55], [8.659, 5.776, 4.991], [9.627, 3.451, 6.416], [6.212, 1.075, 2.866], [8.958, 5.628, 10.856], [0.796, 10.129, 7.123], [9.965, 1.489, 4.92], [9.702, 9.883, 1.808], [4.746, 2.012, 6.365], [8.188, 10.853, 4.171], [3.394, 1.039, 3.856], [7.082, 3.207, 4.763], [6.207, 11.297, 7.745], [5.032, 4.55, 9.699], [0.858, 8.7, 2.334], [0.056, 0.371, 9.17], [4.982, 8.812, 8.566], [1.359, 1.697, 11.544], [0.513, 1.865, 2.633], [10.104, 9.754, 10.577], [3.588, 5.225, 3.211]], "Zr": [[7.846, 2.64, 9.445], [6.866, 8.326, 5.849], [3.971, 2.804, 0.747], [9.096, 10.861, 7.778], [0.38, 6.876, 11.087]]}}, "run_times": ["melt and quench on the learned potential PET-MAD-S 1.6 (with VASP's single points, to correct its pressure), 6 runs (101 to 104 atoms): 13,576 to 14,102 s each on 4 vCPUs (AMD EPYC).", "r²SCAN+rVV10 relaxation in VASP, 6 runs (101 to 104 atoms): 269 to 1,560 s each on 16 vCPUs (AMD EPYC, Intel Xeon).", "r²SCAN response to a field in VASP, 4 runs (101 to 104 atoms): 1,047 to 2,501 s each on 16 vCPUs (AMD EPYC, Intel Xeon).", "r²SCAN+rVV10 force constants in VASP, 4 runs (101 to 104 atoms): 451 to 738 s each on 16 vCPUs (AMD EPYC).", "r²SCAN+rVV10 elastic constants in VASP, 6 runs (101 to 104 atoms): 928 to 1,678 s each on 16 vCPUs (AMD EPYC).", "HSE06 levels in VASP, 4 runs (101 to 104 atoms): 135 to 225 s each on 16 vCPUs (AMD EPYC, Intel Xeon).", "r²SCAN optical spectrum in VASP, 4 runs (101 to 104 atoms): 494 to 738 s each on 16 vCPUs (AMD EPYC, Intel Xeon).", "r²SCAN response to a field in VASP (again, by damped steps, as the Born charges had missed their sum rule), 2 runs (104 atoms): 2,447 to 2,686 s each on 16 vCPUs (AMD EPYC)."]}